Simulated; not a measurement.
{"formula": "Cu5P", "space_group": "Cmmm", "property": "plasma frequency and Fermi velocity", "method": {"name": "r²SCAN", "program": "The DFT code and BoltzTraP2 26.3.1", "known_error": "In our tests on 28 metals, its plasma frequencies missed the measured ones by 13% in the median and were mostly too high, most of all in the magnets Fe and FeSn, at 1.7 and 2.6 times the measured."}, "notes": ["BoltzTraP2 interpolated the bands from 1156 irreducible k-points. The sums over the Fermi surface are at 300 K, without spin–orbit coupling. The plasma frequency is Drude's, unscreened. All electrons are taken to have one mean free path λ, which isn't calculated. Correlations that make electrons heavier are left out."], "values": {"plasma_frequency_eV": 6.46, "rms_fermi_velocity_1e5_m_per_s": 7.83, "resistivity_times_mean_free_path_1e-16_ohm_m2": 9.66, "lowest_plasma_frequency_eV": 6.01, "highest_plasma_frequency_eV": 6.99, "resistivity_times_mean_free_path_along_best_axis_1e-16_ohm_m2": 8.41, "resistivity_times_mean_free_path_along_worst_axis_1e-16_ohm_m2": 10.9}, "structure": {"cell": {"a": 3.581, "b": 10.832, "c": 3.604}, "sites": [["Cu", "2a", 0, 0, 0], ["Cu", "4i", 0, 0.3318, 0], ["Cu", "4j", 0, 0.1637, 0.5], ["P", "2c", 0.5, 0, 0.5]], "relaxed_in": "r²SCAN", "starting_structure": "a calculated one from the Alexandria database"}, "ground_state": {"method": "r²SCAN", "program": "dft", "energy_above_hull_meV_per_atom": 64, "magnetic_order": "none"}, "notes_on_the_results": {"notes": ["The plasma frequency is 6.99 eV along a, 6.35 along b and 6.01 along c, with a root mean square of 6.46. On their own k-mesh, these sums have 0.30 states per eV and atom at the Fermi level.", "The resistivity times λ is 8.41 × 10⁻¹⁶ Ω m² along a, 10.1 along b and 10.9 along c, with a harmonic mean of 9.66."]}, "run_times": {"this_property": ["r²SCAN single point with band energies, 3 runs (6 atoms, 648 k-points): from 13 s (bands at 170 k-points) to 20 s (bands at 320 k-points) on 4 vCPUs (AMD EPYC), summing to 52 s.", "r²SCAN single point with band energies, 2 runs (6 atoms, 648 k-points): 8 s (bands at 469 k-points) and 10 s (bands at 1,156 k-points) on 16 vCPUs (AMD EPYC).", "BoltzTraP2, band interpolation and Boltzmann transport, 3 runs (6 atoms, 4 bands): from 9 s (469 irreducible k-points) to 16 s (1,156 irreducible k-points) on 4 vCPUs (AMD EPYC), summing to 37 s.", "Together these used 11 vCPU-minutes."]}}